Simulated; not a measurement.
{"formula": "YZr6Sn4", "space_group": "R-3m", "property": "electric field gradients and quadrupole couplings", "method": {"name": "r²SCAN", "program": "dft", "known_error": "In our tests on 74 crystals, 83 quadrupole couplings of various elements lay typically 10% from the measured ones, and within 25% four times in five, though small ones can be far off."}, "notes": ["The gradients are for atoms at rest. Vzz is the tensor's principal value of largest size. A coupling is the size of eQVzz/h, for the isotope's tabulated quadrupole moment Q (Stone, IAEA, INDC(NDS)-0833, 2021). A site's number counts its element's sites in the structure's order.", "Spin–orbit coupling is left out, which can move the gradients at and beside Sn. In our tests it moved some heavy elements' by next to nothing, and Bi's in Bi₂Se₃ by over half."], "caution": "Some of these results are doubtful; see the notes after them.", "structure": {"cell": {"a": 6.119, "c": 23.942}, "sites": [["Y", "3a", 0, 0, 0], ["Zr", "18h", 0.1659, 0.8341, 0.4382], ["Sn", "6c", 0, 0, 0.1241], ["Sn", "6c", 0, 0, 0.3329]], "relaxed_in": "r²SCAN", "starting_structure": "a calculated one from the Open Quantum Materials Database"}, "values": {"sites": {"Y": {"Vzz_1e21_V_per_m2": -6.33, "asymmetry": 0.0}, "Zr": {"Vzz_1e21_V_per_m2": -3.2, "asymmetry": 0.32, "Vzz_axis": "at 37° to its shortest bond (to Zr)", "isotope": "91Zr", "quadrupole_coupling_size_MHz": 13.6, "highest_NQR_line_MHz": 4.0}, "Sn1": {"Vzz_1e21_V_per_m2": 0.92, "asymmetry": 0.0}, "Sn2": {"Vzz_1e21_V_per_m2": -17.7, "asymmetry": 0.0}}}, "ground_state": {"method": "r²SCAN", "program": "dft", "energy_above_hull_meV_per_atom": 82, "magnetic_order": "none"}, "notes_on_the_results": {"notes": ["At Y, Sn1 and Sn2, a coarser mesh of k-points may change the gradient by up to a quarter, or by 0.04 × 10²¹ V/m² where it is small."]}, "run_times": {"this_property": ["r²SCAN single point with electric field gradients (11 atoms, 864 k-points): 12 s on 16 vCPUs (Intel Xeon).", "r²SCAN single point with electric field gradients (11 atoms, 320 k-points): 14 s on 4 vCPUs (AMD EPYC).", "Together these used 4.1 vCPU-minutes."]}}